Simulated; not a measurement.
{"material": "amorphous Al₉₃Hf₇ oxide", "nominal_atomic_percent": {"Al": 36.69, "Hf": 2.76, "O": 60.55}, "how_its_cells_were_made": "The learned potential PET-MAD-S 1.6 cooled 6 melts of about 99 atoms (starting temperature 3100 to 3500 K) at 68 to 76 K/ps, with its pressure corrected to DFT's, to 45% of their starting temperature, and then to 300 K in a few ps. VASP, in r²SCAN+rVV10 without spin, then relaxed each glass's atoms and volume at 0 K. Springs kept the hot anions from pairing. So fast a quench leaves more disorder than a real glass has, and the composition may really crystallise or unmix.", "cell": "Number 1 of 6. One cell's values scatter about the glass's.", "atoms_in_the_cell": {"Al": 36, "Hf": 3, "O": 60}, "structure": {"method": "A learned potential's quench, last relaxed in r²SCAN+rVV10 by our DFT code.", "cubic_cell_side_angstrom": 10.172, "positions_angstrom": {"Al": [[4.71, 8.9, 7.71], [0.97, 5.35, 0.56], [8.4, 3.36, 2.94], [0.02, 5.24, 6.79], [8.96, 8.39, 1.97], [6.87, 9.69, 10.06], [5.69, 4.86, 8.9], [2.76, 3.88, 8.71], [0.33, 5.85, 3.42], [3.7, 3.2, 3.34], [7.17, 4.54, 5.75], [2.88, 4.64, 6.09], [0.57, 7.75, 5.91], [2.94, 9.96, 5.35], [6.01, 8.02, 2.44], [6.03, 9.37, 5.12], [5.29, 6.53, 6.52], [8.25, 6.62, 0.11], [2.89, 7.23, 2.14], [0.17, 7.64, 9.03], [1.84, 0.22, 7.79], [6.24, 2.57, 0.98], [3.24, 6.71, 9.21], [4.83, 5.79, 3.95], [0.86, 3.07, 4.42], [4.96, 1.82, 9.06], [7.45, 1.32, 7.23], [7.93, 8.55, 7.35], [4.29, 2.13, 6.4], [6.45, 2.21, 4.4], [8.45, 3.99, 9.68], [4.05, 9.33, 0.2], [4.58, 0.56, 2.6], [9.9, 2.69, 7.44], [2.21, 2.2, 0.67], [8.02, 7.0, 4.7]], "Hf": [[9.59, 0.64, 9.59], [9.09, 0.33, 4.78], [1.47, 0.26, 2.62]], "O": [[5.11, 2.26, 2.28], [6.32, 8.04, 6.76], [5.99, 1.04, 0.09], [3.22, 0.37, 3.76], [5.81, 3.27, 9.57], [4.29, 4.72, 2.78], [3.95, 5.89, 5.49], [6.12, 5.14, 7.22], [2.86, 1.12, 6.5], [6.94, 8.34, 3.94], [7.31, 7.55, 1.35], [9.08, 6.9, 3.24], [0.34, 6.94, 7.39], [9.38, 4.3, 8.13], [9.24, 1.24, 6.64], [5.78, 0.52, 3.98], [4.42, 9.2, 5.9], [1.54, 6.54, 9.55], [0.55, 9.37, 8.7], [4.11, 7.21, 7.76], [3.53, 7.65, 0.52], [8.46, 2.24, 8.91], [3.34, 2.27, 9.44], [5.46, 1.24, 7.49], [0.7, 1.15, 0.88], [8.15, 1.74, 3.72], [3.99, 5.14, 9.34], [0.67, 1.32, 4.28], [3.85, 3.57, 7.22], [1.6, 5.94, 2.14], [8.37, 9.87, 0.81], [3.31, 9.68, 8.63], [6.33, 6.12, 4.91], [1.79, 4.81, 7.45], [8.99, 8.35, 5.75], [1.66, 3.83, 0.02], [7.77, 10.02, 8.42], [9.4, 5.17, 0.49], [7.87, 3.16, 1.25], [4.52, 7.27, 3.02], [9.79, 7.64, 0.61], [0.15, 3.56, 5.95], [9.99, 4.08, 3.3], [5.52, 8.87, 9.31], [5.34, 9.4, 1.64], [0.96, 6.28, 5.01], [2.45, 3.75, 4.64], [8.6, 5.63, 5.79], [1.94, 8.53, 2.74], [7.15, 5.34, 9.73], [4.75, 2.69, 4.81], [7.07, 2.76, 6.15], [8.46, 7.53, 8.71], [3.21, 0.42, 1.17], [7.07, 3.93, 3.94], [9.72, 9.54, 3.09], [1.52, 9.22, 6.08], [7.31, 0.04, 5.93], [2.33, 2.46, 2.42], [0.92, 1.69, 8.36]]}}, "density": {"method": "The volume that VASP's r²SCAN+rVV10 gave after the learned potential's quench.", "known_error": "It was 4% from the measured density (root mean square) in 45 oxide glasses and dense films.", "g_per_cm3": 3.89}, "thermal_conductivity": {"method": "Calculated by the harmonic theory of Allen and Feldman, in r²SCAN+rVV10 without spin, by our plane-wave PAW DFT code. That relaxed the cell's atoms again at its volume, to 0.003 eV/Å, and found its force constants by perturbation theory, at 500 eV and Γ. They were interpolated to 4×4×4 wavevectors, with the long-ranged forces of the Born charges. A mode's diffusivity sums its couplings to the others by the heat flux, and we gave that sum's delta function a Gaussian's standard deviation of 1.5 meV, which is four spacings of the lower half of the modes. The modes have Bose–Einstein statistics, and the structure is frozen at every temperature. Anharmonicity, the long free paths of sound waves, any electrons' heat and a film's interfaces are left out.", "known_error": "It usually reads low, and it failed its check on films. For about 55 bulk oxide glasses at room temperature, it gave a median 0.8 of the measured value, and 0.65 to 1.1 for eight in ten. About a quarter of those were measured as diffusivities, which we multiplied by our own heat capacities. For 19 oxide and nitride films the median was 0.8 too, but that range was 0.5 to 1.6, and it predicted the changes between one laboratory's films no better than assuming none. In–Zn and In–Ga–Zn oxides read 0.45 to 0.75, and no oxide of Hf or Zr could be checked. Other temperatures are nearly unchecked, and the cold values can be much lower still, as Si₃N₄'s was at 100 K.", "at_300_k_w_per_m_k": 1.46, "along_x_y_and_z_at_300_k_w_per_m_k": [1.41, 1.44, 1.52], "by_temperature_w_per_m_k": {"100 K": 0.517, "150 K": 0.852, "200 K": 1.12, "250 K": 1.31, "300 K": 1.46, "400 K": 1.65, "500 K": 1.75, "600 K": 1.82}}, "dielectric_response": {"method": "Perturbation theory in r²SCAN+rVV10 by our DFT code, on a shifted 2×2×2 mesh, with the ions' part from the harmonic modes at Γ. One soft mode can dominate that part in a cell.", "known_error": "These weren't themselves checked against measurements. In 356 oxide cells both constants were a median 2% above those of a method in VASP, whose static constant erred by about 25% against measured oxides. That one was 1.6 to 1.8 times too high for five of nine films with much La or Zr, and only 0.4 to 0.6 of the four highest measured constants, those of Nb₂O₅, SrTa₂O₆, LaLuO₃ and a bismuth borate.", "electronic_dielectric_constant": 3.01, "static_dielectric_constant": 10.1, "mean_born_charges_e": {"Al": 2.82, "Hf": 4.49, "O": -1.92}}, "run_times": ["r²SCAN+rVV10 relaxation, perturbation theory with a field and Allen–Feldman sums in our DFT code (99 atoms): 374 s on 16 vCPUs (AMD EPYC)."]}